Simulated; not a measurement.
{"film": "amorphous In–Ga–Zn oxide (In:Ga:Zn = 2:1:2)", "defect": "a proton", "series": "Protons in whole cells of amorphous In–Ga–Zn oxides, from film to film", "method": "Plane-wave PAW DFT in our DFT code, at the one k-point (¼, ¼, ¼) and at the film's own fixed lattice. r²SCAN found the structures, with the middle of a smooth cutoff at 330 eV in the searches and then at 540 eV. HSE06, DD-PBE0 and HISS are single points at those structures, at 510 eV. DD-PBE0 has 1/ε∞ = 0.265 of exact exchange, by the film's calculated ε∞, and HISS is a double range-separated hybrid. An even number of electrons was relaxed without spin, and then tested for a lower magnetic state in r²SCAN, but not in the hybrids. \"HSE06, relaxed\" has each structure converged again in HSE06. The search alone was at the k-point (½, ½, ½). A site is named by the metals about its O in the perfect film. The proton was relaxed from three starts on every O, and from more on the lower ones, with no anneal of the film. The hydride was relaxed in holes throughout the cell, and again about the lowest. A minimum or a hop wasn't kept if its atoms that move over 0.5 Å are 20 or more, and form a chain across the cell, and so join their own images. A glass can relax for good when it's disturbed. So at low or limiting minima the defect was undone and the film relaxed, and any gain of over 0.05 eV was added back there, and at each minimum that is nearer to that film than to the first. That test can miss a gain, so a low site may still owe some of its depth to one. It can also find a gain that a form hadn't taken, which puts that form too high. At −1, H was also searched throughout the cell as a hydroxyl beside two electrons that metals trap, mostly by drawing two metals together as the O between them made way. That search was at (¼, ¼, ¼), and passed over any form whose undoing left the glass itself lower. Each such form has its own correction for images. It had no hops, so how fast it arises is unknown. Hops between those minima were then tried in rounds, the likeliest to carry the flow first, by nudged elastic bands or from guessed saddles, and each saddle was converged and relaxed down both sides. It gets the lesser of their gains, and lies no lower than either. A converged elastic band also joins its own ends, at its top, and a low one that failed to was run longer, with twice the images. A band can step over a narrow saddle or a gain, or pass through a minimum or a hop that spans the cell, and so may join its ends too low. The search paired only minima whose O lie within 3.5 Å in the perfect film, and tried at most two hops between two O. But the film can shift two O together, so a last stage also allowed pairs whose O lie further apart, and any hop that was guessed to be low. It tried those that were likely to lower the way across, in up to six rounds. The long-range barrier is the top of the lowest way that was found from a site to its own periodic image, over the cell's lowest site, without the zero-point energy. The diffusivity D is that of one defect in equilibrium on the whole periodic network, as the mean of three axes. The search aims at the lowest way in any direction, so D is often that of one channel, which repeats from cell to cell. Rates are from harmonic transition-state theory with quantum modes and no thermal expansion, times Skodje and Truhlar's tunnelling factor for a parabolic barrier. A prefactor is one saddle's rate divided by exp(−barrier/kT), so it includes the zero-point energy, which the barrier leaves out. Every method's rate has r²SCAN's prefactor, in which any other mode within 15 cm⁻¹ of zero counts as 15. The modes are the whole cell's, at the search's settings. A site's share of the time includes its vibrations' free energy, and a rate from the lowest site counts only for that site's share. Only the sites and saddles that matter most were converged at 540 eV, and have their own hybrids and modes. The rest keep the search's energies, moved as those moved on average, though a hybrid can reorder them by a few tenths of an eV. A linear fit of ours, of the hybrids' energies to interatomic distances, then picked any further minima of charge +1 that a hybrid might put under the lowest, and up to three of those were converged too. One was passed over if it lay in another relaxed film, or if its own or a neighbour's undoing showed a gain in r²SCAN, or by that fit one of over half its depth in a hybrid. No value is the fit's. It also picked saddles to converge, where their assumed heights made a hybrid's way across seem too low or too high. A step's free energy is never taken as lower than that of either end. Where unconverged minima more than halved D in that way, the weightiest were converged too. A missed hop would make D too low, and a missed deeper site too high. A real film also has rarer and deeper sites than one cell, and other defects that trap, so fewer defects should move more slowly there. A formation energy has the Fermi level at the same method's conduction edge, with the atoms at rest, counts O from ½O₂ and H from ½H₂, and has Kumagai and Oba's correction for a charge's images, as the mean over the cell's converged structures at that charge. The level is the Fermi level at which the lowest forms that were found at the two charges tie, wherever they lie in the cell. It's counted from that edge, so one in the gap is negative. D at the edge is for the Fermi level at the conduction edge, if the proton freely becomes the cell's lowest hydride or, where that was searched, its lowest hydroxyl beside two trapped electrons, which are assumed not to move. It counts H's own three modes in each. A hydride can in fact hop, which may raise it by several decades where the (+1/−1) level is in the gap, while a lower form at −1 would lower it. In, Ga and Zn count as bonded to O within 2.65, 2.35 and 2.5 Å, and to H within 2.45, 2.2 and 2.25. A bond to O is broken or made if it passes that by 0.15 Å on both sides.", "film's_making": "The film is modelled by 7 cubic, periodic and stoichiometric cells of 161 atoms, with no surface and no hydrogen of their own. A learned potential cooled each from a melt, at 10 K/ps from 1,900 to 700 K, at no pressure. 1 more of this film's cells was dropped for beginning to crystallise. r²SCAN relaxed the cells to zero pressure, though a cube keeps a shear stress of about 1 GPa, and aged them: it put a vacancy (neutral, and +2) or a proton at each O, or a hydride beside each metal atom, relaxed, undid that and relaxed again, and kept any form that was over 0.04 eV lower with no O–O or metal–metal bond. A wider search can still find lower ones. A sputtered or ALD film isn't made so, and its structure may differ.", "known_errors": "In six cells of different compositions, r²SCAN's search went on with more starts at every O and about 70% more hops, but within its limits on which minima it pairs. That moved the barrier by at most 0.04 eV (3%), and D at 300 °C by at most 0.4 of a decade. An anneal by a learned potential, of 32 ps at up to 900 K, then led to a deeper site in two, by 0.12 and 0.18 eV (9 and 15% of the barrier, and about a decade in D), or in all six, by up to 0.5, if changes that span the cell count. In 14 cells the lowest site and the two weightiest saddles were converged again in a cell eight times as large, in r²SCAN at the lower cutoff and with no new search. The heights of 27 saddles moved by 0.12 eV (root mean square; 9% of the mean barrier), and by up to 0.3, while 1 didn't converge. None of those cells was of lowered density. Some of a site's depth in a hybrid may be a gain of the film's that r²SCAN lacks. The remaining tests were of single hops in such films. At the full cutoff and with opposite finite differences, 12 hops' r²SCAN prefactors moved by 0.08 of a decade (root mean square; 20%), but the harmonic approximation itself wasn't tested. At the same structures, 31 r²SCAN barriers differed in VASP by 0.05 eV (root mean square; 6%). Against the RPA at the same structures, 36 barriers of defects with H were on average 12% lower in r²SCAN, and 7 to 8% in HSE06 and DD-PBE0, while HISS's scattered by 12%. For 24 of bare vacancies, the root mean square difference was 5% in HSE06 and DD-PBE0, 10% in r²SCAN and 14% in HISS.", "lab_check": "For H⁺ in crystalline In₂O₃, HSE06's diffusivity at 450 °C was 6 times the measured one, within our bar of 30 times, but its activation energy was 44% (0.21 eV) too high, which misses our bar of 25%. In amorphous InGaZnO₄, HSE06's diffusivity (a geometric mean of eight cells) was off from four measured ones by a factor of 12 (from the logarithms' root mean square), within the bar of 30, being about 12 times too low at 100 °C and 19 times too high at 400. Its activation energy was 54% (0.44 eV) over the slope through those four, which misses the bar of 25%, and the other methods' were 46 to 68% over. The search was widened after the first comparison, in which HSE06 had a factor of 14 and 61%. The four are from one study, by way of a later paper's figure, of films rich in H whose ratio we took to be 1:1:1, and don't lie on one line: deuterium's slope up to 200 °C is 0.89 eV, and H's from 300 °C is 1.29. In crystalline ZnO, where we set no bar as measured slopes disagree, HSE06's diffusivity at 300 °C was about 85 times two measured ones, which traps may lower. Models of films' anneals and transistors' drift that were built on like calculations have missed their tests against measurements.", "cell": {"name": "cell 5", "atoms": "In28 Ga14 Zn28 O91", "side_Å": 12.76, "film's_density_g/cm³": 6.03, "defects_per_cm³": "5e+20"}, "search": "411 relaxations and 390 tried hops (30 of them in the last stage) gave 378 minima and 307 saddles that were kept. Of those, 5 sites and 18 tops were converged at 540 eV and kept, which in r²SCAN at 300 °C have 100% of the defect's time and 61% of the resistance. The main ones are given.", "lowest_sites": [{"site": "O 120 (In2GaZn)", "hydrogen": [{"nearest_O_Å": 0.982, "next_O_Å": 1.79, "between_those_O_Å": 2.66, "nearest_O's_metals": "In at 2.14 Å (6 O), In at 2.14 Å (6 O)", "Bader_charge_e": 0.6}], "film's_change": {"furthest_move": "Zn by 1.86 Å", "move_over_0.5_Å": "3 Zn, 6 O, 2 In and 1 Ga", "bonds_broken": "3 In–O, 2 Ga–O and 2 Zn–O", "bonds_made": "6 In–O, 2 Ga–O and 5 Zn–O"}, "over_the_lowest_eV": {"r²SCAN": 0.0, "HSE06": 0.04, "DD-PBE0": 0.03, "HISS": 0.12, "HSE06, relaxed": 0.02}, "share_of_the_defect's_time_in_r²SCAN": {"100 °C": "68%", "400 °C": "57%"}, "notes": ["Converging it again in HSE06 moved an atom by 0.3 Å, to the same structure as another site, so the two count once in relaxed HSE06."]}, {"site": "O 120 (In2GaZn)", "hydrogen": [{"nearest_O_Å": 0.979, "next_O_Å": 1.83, "between_those_O_Å": 2.64, "nearest_O's_metals": "In at 2.13 Å (6 O), In at 2.14 Å (6 O)", "Bader_charge_e": 0.6}], "film's_change": {"furthest_move": "Zn by 1.62 Å", "move_over_0.5_Å": "3 Zn, 6 O and 2 In", "bonds_broken": "3 In–O, 2 Ga–O and 2 Zn–O", "bonds_made": "6 In–O, 1 Ga–O and 5 Zn–O"}, "over_the_lowest_eV": {"r²SCAN": 0.01, "HSE06": 0.03, "DD-PBE0": 0.01, "HISS": 0.0, "HSE06, relaxed": 0.02}, "share_of_the_defect's_time_in_r²SCAN": {"100 °C": "23%", "400 °C": "31%"}}, {"site": "O 71 (In2Zn)", "hydrogen": [{"nearest_O_Å": 1.011, "next_O_Å": 1.61, "between_those_O_Å": 2.61, "nearest_O's_metals": "Zn at 2.03 Å (4 O), In at 2.15 Å (6 O), In at 2.29 Å (6 O)", "Bader_charge_e": 0.63}], "film's_change": {"furthest_move": "In by 0.41 Å", "bonds_made": "2 In–O"}, "over_the_lowest_eV": {"r²SCAN": 0.03, "HSE06": 0.0, "DD-PBE0": 0.0, "HISS": 0.11, "HSE06, relaxed": 0.0}, "share_of_the_defect's_time_in_r²SCAN": {"100 °C": "8%", "400 °C": "8%"}}], "lowest_way_across_in_r²SCAN": {"steps": 17, "sites": "O 155 (InZn3), O 71 (In2Zn), O 90 (In2Ga), O 86 (In2GaZn), O 158 (InZn2), O 110 (GaZn3), O 155 (InZn3)"}, "limiting_steps": [{"step": "the film rearranges about the defect", "top": "a saddle", "sites": ["InZn2"], "H_moves_Å": 0.05, "film's_change": {"furthest_move": "Ga by 1.19 Å", "move_over_0.5_Å": "1 Ga and 1 O", "bonds_broken": "1 Ga–O", "bonds_made": "1 Ga–O"}, "hydrogen": [{"nearest_O_Å": 0.993, "next_O_Å": 1.67, "between_those_O_Å": 2.6, "nearest_O's_metals": "Zn at 1.95 Å (4 O), In at 2.10 Å (6 O), Zn at 2.50 Å (5 O)", "Bader_charge_e": 0.61}], "atoms_within_3.5_Å_of_the_moving_H_xyz": "H 0.00 0.00 0.00; O -0.83 -0.16 0.52; O 1.08 -0.35 -1.22; Zn -0.69 -1.01 -1.82; Zn -0.34 -1.16 2.12; Zn 1.88 -1.83 -0.25; In -2.17 1.44 0.71; O 1.58 -1.58 1.70; O -0.81 -2.63 -0.69; In 1.49 2.49 0.75; O -0.51 2.65 1.45; Ga -2.53 -1.99 -0.09; O -2.48 1.62 -1.29; In 2.39 1.11 -1.89; O 1.14 2.75 -1.34; O 1.99 1.37 2.52", "imaginary_wavenumber_cm⁻¹": 113, "over_the_lowest_site_eV": {"r²SCAN": 1.3, "HSE06": 1.32, "DD-PBE0": 1.32, "HISS": 1.48, "HSE06, relaxed": 1.31}, "prefactor_from_r²SCAN's_lowest_site_THz": {"100 °C": 2.6, "200 °C": 2.6, "300 °C": 2.5, "400 °C": 2.5}, "share_of_the_network's_resistance_in_r²SCAN": {"100 °C": "13%", "400 °C": "6%"}}, {"step": "the proton turns on its O", "top": "a saddle", "sites": ["In2Zn"], "H_moves_Å": 2.4, "film's_change": {"furthest_move": "O by 0.47 Å"}, "hydrogen": [{"nearest_O_Å": 0.962, "next_O_Å": 2.33, "between_those_O_Å": 3.09, "nearest_O's_metals": "Zn at 1.95 Å (4 O), In at 2.08 Å (6 O)", "Bader_charge_e": 0.52}], "atoms_within_3.5_Å_of_the_moving_H_xyz": "H 0.00 0.00 0.00; O -0.21 -0.25 0.91; In 1.45 1.49 -0.82; O -0.59 1.76 -1.41; In -1.99 -1.21 0.41; Zn -0.36 1.24 2.17; O 1.38 -0.06 -2.28; O -1.57 -1.22 -1.85; O 0.60 2.49 0.99; O 2.03 -2.00 0.73; Ga 0.09 -1.32 -2.70; Zn -2.17 0.76 -1.95; O -2.99 0.65 -0.22; O 3.10 0.65 0.06; Zn -0.99 3.10 -0.06; O -1.08 -3.16 0.54", "imaginary_wavenumber_cm⁻¹": 456, "over_the_lowest_site_eV": {"r²SCAN": 1.31, "HSE06": 1.24, "DD-PBE0": 1.24, "HISS": 1.32, "HSE06, relaxed": 1.24}, "prefactor_from_r²SCAN's_lowest_site_THz": {"100 °C": 9.5, "200 °C": 10.0, "300 °C": 11.0, "400 °C": 12.0}, "share_of_the_network's_resistance_in_r²SCAN": {"100 °C": "8%", "400 °C": "13%"}}, {"step": "the proton moves to another O", "top": "a saddle", "sites": ["In2Zn", "In2Zn"], "H_moves_Å": 2.38, "film's_change": {"furthest_move": "In by 0.44 Å", "bonds_made": "1 In–O"}, "hydrogen": [{"nearest_O_Å": 1.23, "next_O_Å": 1.24, "between_those_O_Å": 2.43, "nearest_O's_metals": "Zn at 1.95 Å (4 O), In at 2.05 Å (6 O), In at 2.24 Å (5 O)", "Bader_charge_e": 0.6}], "atoms_within_3.5_Å_of_the_moving_H_xyz": "H 0.00 0.00 0.00; O 1.07 -0.46 0.39; O -1.13 0.06 -0.49; In -0.08 -2.14 0.18; Zn -0.36 0.00 -2.28; O 1.14 1.10 -1.79; Zn 1.37 0.58 2.02; Zn 0.90 2.46 -0.37; O 0.17 -2.02 -2.08; In 2.82 0.28 -0.81; O 2.35 1.79 0.79; O -0.38 1.28 2.76; O -0.85 -2.14 2.19; In -3.03 -0.77 -0.69; O -2.03 -2.77 -0.50", "imaginary_wavenumber_cm⁻¹": 1094, "over_the_lowest_site_eV": {"r²SCAN": 1.38, "HSE06": 1.33, "DD-PBE0": 1.33, "HISS": 1.45, "HSE06, relaxed": 1.32}, "prefactor_from_r²SCAN's_lowest_site_THz": {"100 °C": 200.0, "200 °C": 77.0, "300 °C": 44.0, "400 °C": 31.0}, "share_of_the_network's_resistance_in_r²SCAN": {"100 °C": "4%", "400 °C": "12%"}}, {"step": "the proton turns on its O", "top": "a saddle", "sites": ["InGaZn2"], "H_moves_Å": 2.64, "film's_change": {"furthest_move": "O by 0.69 Å", "move_over_0.5_Å": "1 O"}, "hydrogen": [{"nearest_O_Å": 0.963, "next_O_Å": 2.31, "between_those_O_Å": 3.19, "nearest_O's_metals": "Zn at 1.93 Å (4 O), In at 2.19 Å (5 O)", "Bader_charge_e": 0.51}], "atoms_within_3.5_Å_of_the_moving_H_xyz": "H 0.00 0.00 0.00; O 0.75 -0.08 0.61; Ga 0.23 0.95 -2.01; O -1.03 -0.39 -2.03; Zn -2.02 -1.06 -0.50; Zn 2.21 -0.81 -0.41; In -0.36 -0.64 2.41; O -0.48 2.31 -0.94; O -1.87 -1.51 1.36; O 2.03 0.59 -1.97; Ga -2.26 2.13 -0.45; O -3.20 0.54 -0.19; O -0.15 1.34 3.07; O 0.20 -3.38 -0.66", "imaginary_wavenumber_cm⁻¹": 396, "over_the_lowest_site_eV": {"r²SCAN": 1.43, "HSE06": 1.42, "DD-PBE0": 1.41, "HISS": 1.49, "HSE06, relaxed": 1.41}, "prefactor_from_r²SCAN's_lowest_site_THz": {"100 °C": 12.0, "200 °C": 13.0, "300 °C": 14.0, "400 °C": 15.0}, "share_of_the_network's_resistance_in_r²SCAN": {"100 °C": "11%", "400 °C": "9%"}, "sets_the_barrier_in": ["HSE06", "DD-PBE0", "HSE06, relaxed"]}, {"step": "the proton moves to another O", "top": "a saddle", "sites": ["InZn2", "InZn3"], "H_moves_Å": 2.04, "film's_change": {"furthest_move": "O by 0.88 Å", "move_over_0.5_Å": "4 O, 1 In and 1 Zn", "bonds_broken": "1 In–O and 1 Ga–O", "bonds_made": "1 In–O and 1 Zn–O"}, "hydrogen": [{"nearest_O_Å": 1.213, "next_O_Å": 1.25, "between_those_O_Å": 2.41, "nearest_O's_metals": "Zn at 2.02 Å (5 O), In at 2.05 Å (5 O), In at 2.58 Å (6 O)", "Bader_charge_e": 0.6}], "atoms_within_3.5_Å_of_the_moving_H_xyz": "H 0.00 0.00 0.00; O 0.03 0.21 -1.19; O 0.04 -0.66 1.06; Zn 0.10 -1.79 -0.90; Zn 1.66 0.18 1.89; In -1.74 1.16 -1.60; O 2.30 1.36 0.41; O 2.10 -1.66 -0.82; Zn -1.01 2.55 1.06; O -0.42 2.83 -0.93; In -1.06 -0.66 2.90; In 1.46 2.31 -1.58; O -2.74 1.74 0.08; O -1.65 -2.89 -0.76; O -1.84 1.37 2.55", "imaginary_wavenumber_cm⁻¹": 1020, "over_the_lowest_site_eV": {"r²SCAN": 1.4, "HSE06": 1.4, "DD-PBE0": 1.41, "HISS": 1.57, "HSE06, relaxed": 1.39}, "prefactor_from_r²SCAN's_lowest_site_THz": {"100 °C": 1100.0, "200 °C": 420.0, "300 °C": 240.0, "400 °C": 170.0}, "share_of_the_network's_resistance_in_r²SCAN": {"100 °C": "0%", "400 °C": "2%"}, "sets_the_barrier_in": ["HISS"]}, {"step": "the film rearranges about the defect", "top": "a saddle", "sites": ["InZn3"], "H_moves_Å": 1.44, "film's_change": {"furthest_move": "Zn by 1.95 Å", "move_over_0.5_Å": "2 Zn and 1 O", "bonds_broken": "1 In–O and 3 Zn–O", "bonds_made": "2 Zn–O"}, "hydrogen": [{"nearest_O_Å": 0.989, "next_O_Å": 1.66, "between_those_O_Å": 2.52, "nearest_O's_metals": "Zn at 1.94 Å (3 O), Zn at 1.97 Å (4 O), In at 2.34 Å (6 O)", "Bader_charge_e": 0.6}], "atoms_within_3.5_Å_of_the_moving_H_xyz": "H 0.00 0.00 0.00; O -0.65 0.59 0.46; O 1.17 -1.15 0.28; In 1.06 0.18 2.01; Ga -0.13 -2.41 -0.19; Zn -2.41 -0.28 0.42; Zn -0.93 2.23 -0.54; O 1.55 2.15 0.90; O -0.55 -1.91 -2.00; Zn 2.71 -0.70 -0.80; O -1.80 -2.24 0.58; O -0.76 2.01 -2.36; O -2.91 0.00 -1.38; In -1.50 0.09 -2.86; O 2.60 1.09 -1.64; O -0.27 -1.03 3.13; Zn 1.18 1.63 -2.84", "imaginary_wavenumber_cm⁻¹": 48, "over_the_lowest_site_eV": {"r²SCAN": 1.42, "HSE06": 1.41, "DD-PBE0": 1.41, "HISS": 1.57, "HSE06, relaxed": 1.4}, "prefactor_from_r²SCAN's_lowest_site_THz": {"100 °C": 1.7, "200 °C": 1.8, "300 °C": 1.9, "400 °C": 1.9}, "share_of_the_network's_resistance_in_r²SCAN": {"100 °C": "1%", "400 °C": "1%"}, "sets_the_barrier_in": ["r²SCAN"]}], "long-range_barrier_eV": {"r²SCAN": 1.42, "HSE06": 1.42, "DD-PBE0": 1.41, "HISS": 1.57, "HSE06, relaxed": 1.41}, "its_range_across_methods": {"eV": 0.16, "percent_of_their_mean": 11}, "that_barrier_plus_the_lowest_site's_formation_energy_eV": {"r²SCAN": -0.16, "HSE06": 0.07, "DD-PBE0": 0.42, "HISS": 0.48, "HSE06, relaxed": 0.1}, "level_(+1/−1)_between_the_lowest_forms,_with_H⁻_alone_at_−1,_from_the_conduction_edge_eV": {"r²SCAN": 1.19, "HSE06": 0.97, "DD-PBE0": 0.6, "HISS": 0.61, "HSE06, relaxed": 0.93}, "that_level_with_the_lower_of_H⁻_and_a_hydroxyl_beside_two_trapped_electrons_eV": {"r²SCAN": 1.1, "HSE06": 0.87, "DD-PBE0": 0.54, "HISS": 0.61, "HSE06, relaxed": 0.77}, "methods_agree_on_that_one's_sign": true, "note_on_it": "In r²SCAN and HSE06 it rests on a shallow trap, whose electrons the band may take in a larger cell.", "diffusivity": {"100 °C": {"log10_of_D_in_cm²/s": {"r²SCAN": -20.2, "HSE06": -19.7, "DD-PBE0": -20.0, "HISS": -22.1, "HSE06, relaxed": -19.5}, "range_in_decades": 2.6, "log10_of_D_at_the_edge": "the same", "proton's_over_deuteron's_in_r²SCAN": 1.7}, "200 °C": {"log10_of_D_in_cm²/s": {"r²SCAN": -16.3, "HSE06": -15.9, "DD-PBE0": -16.1, "HISS": -17.7, "HSE06, relaxed": -15.6}, "range_in_decades": 2.0, "log10_of_D_at_the_edge": "the same", "proton's_over_deuteron's_in_r²SCAN": 1.5}, "300 °C": {"log10_of_D_in_cm²/s": {"r²SCAN": -13.8, "HSE06": -13.4, "DD-PBE0": -13.5, "HISS": -14.8, "HSE06, relaxed": -13.1}, "range_in_decades": 1.7, "log10_of_D_at_the_edge": "the same", "proton's_over_deuteron's_in_r²SCAN": 1.5}, "400 °C": {"log10_of_D_in_cm²/s": {"r²SCAN": -12.0, "HSE06": -11.6, "DD-PBE0": -11.7, "HISS": -12.8, "HSE06, relaxed": -11.4}, "range_in_decades": 1.4, "log10_of_D_at_the_edge": "the same", "proton's_over_deuteron's_in_r²SCAN": 1.4}}, "Arrhenius_fit_of_D": {"activation_energy_eV": {"r²SCAN": 1.36, "HSE06": 1.35, "DD-PBE0": 1.37, "HISS": 1.54, "HSE06, relaxed": 1.35}, "log10_of_D0_in_cm²/s": {"r²SCAN": -1.8, "HSE06": -1.5, "DD-PBE0": -1.5, "HISS": -1.3, "HSE06, relaxed": -1.3}}, "notes": ["The defect was undone at 50 minima of charge +1, and the film gained under 0.05 eV at each.", "At 1 of these sites and saddles the modes failed, or didn't suit a minimum or a saddle, so the others' stand in."], "run_times": ["rough r²SCAN relaxations of a search, in our DFT code, 48 runs (161 atoms): 49 to 240 s each on 4 vCPUs (AMD EPYC, Intel Xeon).", "rough r²SCAN searches for saddles, from guesses or nudged elastic bands, with their descents, in our DFT code, 120 runs (162 atoms): 678 to 4,994 s each on 4 vCPUs (AMD EPYC, Intel Xeon).", "rough r²SCAN nudged elastic bands with twice the images, and their saddles and descents, in our DFT code (162 atoms): 1,487 s on 8 vCPUs (AMD EPYC).", "rough r²SCAN searches for saddles, from guesses or nudged elastic bands, with their descents, in our DFT code, 30 runs (162 atoms): 86 to 741 s each on 8 vCPUs (AMD EPYC, Intel Xeon).", "rough r²SCAN relaxations of a search, in our DFT code, 8 runs (161 atoms): 48 to 98 s each on 8 vCPUs (AMD EPYC, Intel Xeon).", "r²SCAN relaxation and single point, in our DFT code, 5 runs (162 atoms): 12 to 17 s each on one H200.", "single points in HSE06, DD-PBE0, HISS, with the search for lower states, in our DFT code, 14 runs (162 atoms): 36 to 50 s each on one H200.", "HSE06 relaxation and single point, in our DFT code, 5 runs (162 atoms): 20 to 25 s each on one H200.", "the whole cell's rough r²SCAN force constants, by finite differences, in our DFT code, 14 runs (162 atoms): 117 to 138 s each on one H200.", "r²SCAN saddle search and single point, in our DFT code, 9 runs (162 atoms): 12 to 15 s each on one H200.", "HSE06 saddle search and single point, in our DFT code, 9 runs (162 atoms): 26 to 38 s each on one H200.", "the molecule H₂ in each method, in our DFT code (2 atoms): 104 s on one H200.", "r²SCAN saddle search and single point, in our DFT code, 9 runs (162 atoms): 170 to 519 s each on 8 vCPUs (AMD EPYC, Intel Xeon).", "single points in HSE06, DD-PBE0, HISS, with the search for lower states, in our DFT code, 9 runs (162 atoms): 39 to 70 s each on one H100.", "HSE06 saddle search and single point, in our DFT code, 9 runs (162 atoms): 27 to 42 s each on one H100.", "the whole cell's rough r²SCAN force constants, by finite differences, in our DFT code, 9 runs (162 atoms): 124 to 186 s each on one H100."]}